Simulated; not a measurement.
{"formula": "CuNi9O10", "space_group": "P-1", "property": "surface energy and band edges", "of": {"face": "(2 -2 1)", "termination": "CuNi9O10, with CuNi9O10 at 2.08 Å beneath it as cut"}, "method": {"name": "r²SCAN+U (U = 2.4 eV on Ni) on a slab", "program": "dft", "known_error": "Magnets with a gap are untested, and on ten faces of other crystals ionisation energies were on average 0.8 eV too low in r²SCAN and 0.4 eV off in HSE06, and up to 1.7 and 1.1 too low. No slab in those tests had a U."}, "notes": ["The slab was started in the crystal's magnetic order, and no other was tried at the face.", "The band edges are the crystal's own, and leave out the face's states in the gap.", "The moments are sizes, for each element's outermost atoms, however deep those lie. Each is within a sphere whose radius is about 0.4 of its atom's shortest bond, so a change in that bond at the face changes the value by that alone.", "The cut breaks 20.4 Ni–O (2.07 to 2.14 Å) and 2.3 Cu–O (2.01 Å) bonds per nm², for the two new faces together.", "With a U, the d or f electrons at a face may have several states, and no other was sought.", "The slab is bare and stoichiometric. A learned potential (PET-OMat) chose its cut and starting positions, from which r²SCAN+U relaxed it, with its middle held. A reconstruction may have been missed.", "The remaining notes are on the crystal's structure and ground state.", "r²SCAN binds monovalent Cu in oxides too weakly against divalent Cu and the metal, by about 0.1 eV for each Cu atom in our test against measurement. So it makes Cu₂O unstable against CuO and Cu, though the real one is stable.", "r²SCAN+U can choose the wrong magnetic order, or give one to a crystal that really has none."], "caution": "The crystal's structure or ground state is in some doubt; see the notes after the results.", "structure": {"cell": {"a": 5.111, "b": 5.928, "c": 6.589, "alpha": 102.6, "beta": 97.57, "gamma": 105.79}, "sites": [["Cu", "1a", 0, 0, 0], ["Ni", "1c", 0, 0.5, 0], ["Ni", "2i", 0.2, 0.9004, 0.4004], ["Ni", "2i", 0.2018, 0.4017, 0.3992], ["Ni", "2i", 0.3971, 0.2959, 0.8013], ["Ni", "2i", 0.4002, 0.796, 0.7998], ["O", "2i", 0.0973, 0.4475, 0.6988], ["O", "2i", 0.1001, 0.9492, 0.7015], ["O", "2i", 0.2918, 0.8568, 0.097], ["O", "2i", 0.3158, 0.3713, 0.1069], ["O", "2i", 0.4986, 0.2472, 0.4988]], "relaxed_in": "r²SCAN+U (U = 2.4 eV on Ni)", "starting_structure": "a calculated one from the Materials Project", "slab": {"atoms": 160, "thickness_A": 16.6, "surface_cell": {"a": 6.69, "b": 13.22, "gamma": 89.4}}}, "values": {"surface_energy_J_per_m2": 1.08, "ionisation_energy_eV": 4.21, "electron_affinity_eV": 3.56, "gap_at_face_eV": 0.5, "empty_surface_states_below_conduction_bottom_eV": 0.15, "tensile_surface_stress_averaged_over_directions_N_per_m": 4.4, "outer_atoms_move_out_from_slab_middle_A": {"O": 0.0, "Ni": -0.03, "Cu": 0.12}, "moment_within_spheres_of_topmost_atoms_μB": {"Ni": 1.64, "Cu": 0.62}, "their_moment_within_spheres_in_the_crystal_μB": {"Ni": 1.65, "Cu": 0.62}}, "ground_state": {"method": "r²SCAN+U", "program": "dft", "energy_above_hull_meV_per_atom": 26, "magnetic_order": "ferrimagnetic", "kind_of_order_is_decided_in_this_method": false}, "notes_on_the_results": {"notes": ["HSE06 wasn't run on this slab, and so gives no band edges, but it gives the crystal a gap of 2.82 eV.", "The remaining notes are on the crystal's structure and ground state.", "The magnetic order is undecided, since the lowest states are too close to rank with confidence.", "The gap depends on the order: in r²SCAN+U and on the same k-points, another state, with opposed spins and no net moment, has a gap that is 0.06 eV wider.", "The crystal has moments on Cu, which has no U, and in our tests on such compounds the gap in r²SCAN+U was typically a third of HSE06's."]}, "run_times": {"this_property": ["The learned potential PET-OMat, first guess at the structure, which DFT may not use (20 atoms): 7 s on 4 vCPUs (Intel Xeon).", "The learned potential PET-OMat, screening and relaxations of candidate slabs, 6 runs: from 11 s (at most 96 atoms) to 3.7 min (at most 96 atoms, 12 faces) on 16 vCPUs, summing to 7.0 min.", "r²SCAN+U relaxation in a fixed cell (100 atoms, 8 k-points, spin-polarised, cell with vacuum, 5 steps): 12 s on one H100 GPU.", "r²SCAN+U relaxation in a fixed cell, 5 runs (8 k-points, spin-polarised, cell with vacuum): from 3.0 min (100 atoms, 4 steps) to 16 min (160 atoms, 10 steps) on 16 vCPUs, summing to 37 min.", "r²SCAN+U single point (100 atoms, 15 k-points, spin-polarised, cell with vacuum): 10 s on one H100 GPU.", "r²SCAN+U single point, 3 runs (20 atoms, spin-polarised): from 2.1 min (240 k-points) to 4.0 min (255 k-points) on 4 vCPUs, summing to 9.3 min.", "r²SCAN+U single point, 5 runs (spin-polarised, cell with vacuum): from 2.4 min (100 atoms, 10 k-points) to 12 min (100 atoms, 15 k-points) on 16 vCPUs, summing to 31 min.", "r²SCAN+U single point with band energies, 5 runs (spin-polarised): from 13 s (20 atoms, 120 k-points, bands at 1 k-point) to 19 min (160 atoms, 10 k-points, bands at 22 k-points, cell with vacuum) on 16 vCPUs, summing to 41 min.", "HSE06 single point with band energies (20 atoms, 48 k-points, bands at 6 k-points, spin-polarised): 98 s on 16 vCPUs (AMD EPYC).", "Together these used 32 vCPU-hours and 22 s of an H100.", "These runs were for 3 cuts of its faces together."]}}